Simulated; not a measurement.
{"formula": "Na2PaUO6", "space_group": "P2_1/c", "property": "magnetic ground state among collinear orders", "method": {"name": "r²SCAN", "program": "dft", "known_error": "On compounds of Ce, Yb and the actinides in our tests, it told rightly whether a magnet has a net moment or is an antiferromagnet in 29 of 41, and gave moments to 30 of 43 that have no magnetic order. Its competing phases and elements may have used any of our builds. Put on one zero, their energies agreed within 0.13 meV per atom in nine of ten, but about one magnetic run in fifty ended in another state."}, "notes": ["The moments are spins alone, and a site's is that within a sphere whose radius is about 0.4 of its atom's shortest bond.", "The values with spin–orbit coupling rest on a further run, with no atom moved and the spins started along c. All the others leave it out. A small change in an actinide's spin doesn't show that the coupling matters little.", "Few compounds of Pa have been made, so a missing competing phase is likelier than usual.", "A partly filled 5f shell has several states in r²SCAN, and a calculation can end in one that is up to 0.1 eV per atom above the lowest, with another gap and another ranking of the magnetic orders.", "The moments on uranium are the spins alone, without the orbital moment, which opposes the spin and is usually as large or larger. The real moments on uranium, and their order, may be quite different, or they may vanish.", "r²SCAN puts the filled 5f levels of uranium too high and the empty ones too low, so the real gap may be much wider than r²SCAN's, as it was by 1.5 to 2 eV in our tests of three dioxides.", "With spin–orbit coupling a gap in r²SCAN is usually too narrow, so it needn't be nearer the real one than the gap without."], "caution": "Some of these results are doubtful; see the notes after them.", "values": {"magnetic_order": "ferromagnetic", "kind_of_order_is_decided_in_this_method": false, "net_moment_μB_per_formula_unit": 1.0, "magnetisation_T": 0.082, "site_moments_μB": {"U": 0.9}, "with_spin_orbit": {"sizes_of_spin_moments_μB": {"U": 0.84}, "net_spin_moment_μB_per_formula_unit": 0.94}, "without_it_on_the_same_k_points": {"sizes_of_spin_moments_μB": {"U": 0.9}, "net_spin_moment_μB_per_formula_unit": 1.0}, "list_of_orders": [{"order": "spins opposed in none of the U–U pairs at 5.78 Å, half at 5.87 Å and all at 5.94 Å", "energy_meV_per_magnetic_atom": -0.1}, {"order": "spins opposed in all of the U–U pairs at 5.78 Å, half at 5.87 Å and none at 5.94 Å", "energy_meV_per_magnetic_atom": -0.1}, {"order": "spins opposed in none of the U–U pairs at 5.78 Å, half at 5.87 Å and none at 5.94 Å", "energy_meV_per_magnetic_atom": 0.0}, {"order": "parallel spins", "energy_meV_per_magnetic_atom": 0}]}, "structure": {"cell": {"a": 5.782, "b": 5.942, "c": 10.122, "beta": 124.77}, "sites": [["Na", "4e", 0.2564, 0.0358, 0.7497], ["Pa", "2a", 0, 0, 0], ["U", "2d", 0.5, 0, 0.5], ["O", "4e", 0.15, 0.038, 0.2515], ["O", "4e", 0.2497, 0.6969, 0.053], ["O", "4e", 0.36, 0.1995, 0.0536]], "relaxed_in": "r²SCAN", "starting_structure": "a calculated one from the Alexandria database"}, "ground_state": {"method": "r²SCAN", "program": "dft", "energy_above_hull_meV_per_atom": 11}, "notes_on_the_results": {"notes": ["By their coarse meshes of k-points, the list's energies can be several meV off.", "The lowest orders that were compared lie within 1 meV per magnetic atom of each other, so in this method the crystal would order only below about 10 K, if at all, unless other pairs of spins couple more strongly.", "The magnetic order is undecided, since the lowest states are too close to rank with confidence. One of them has opposed spins and no net moment, and the values are for another.", "This is the lowest state found from nine collinear starts. The list's distances and energies, per U, are from rougher runs with fewer k-points, on the structure relaxed from parallel spins. The differences below zero are too small for those runs to tell, and the lowest had no final run. In the rougher runs, an opposed order at −0.1 meV per U has a gap in r²SCAN that is 0.08 eV wider than parallel spins'. The list leaves out further states, from 0.0 up."]}}